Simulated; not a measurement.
{"formula": "CuNi2TeO6", "space_group": "P1", "property": "effective masses", "method": {"name": "r²SCAN+U without spin–orbit coupling or phonons, as the bare bands' conductivity masses, averaged over each edge's carriers at 300 K", "program": "The DFT code and BoltzTraP2 26.3.1"}, "notes": ["A carrier's mass is the harmonic mean over directions.", "The distance to the next band is the least at one k-point, among the states within 0.1 eV of the edge.", "A density-of-states mass is that of one band with both spins which would hold as many carriers.", "The moments are held in their order, which a real crystal may have lost at 300 K. Another order, even of nearly the same energy, can halve or double a heavy mass.", "These masses can depend strongly on the U, and with the same U two codes differed by a quarter in one of our tests. Real carriers in such a crystal may hop as small polarons, which are left out.", "Coordinates of k are in the reciprocal axes of the conventional cell.", "The remaining notes are on the crystal's structure and ground state.", "r²SCAN binds monovalent Cu in oxides too weakly against divalent Cu and the metal, by about 0.1 eV for each Cu atom in our test against measurement. So it makes Cu₂O unstable against CuO and Cu, though the real one is stable.", "r²SCAN+U can choose the wrong magnetic order, or give one to a crystal that really has none."], "caution": "Some of these results are doubtful; see the notes after them.", "values": {"electron_mass_mₑ": 4.8, "electron_masses_by_direction_mₑ": {"at 13° from [011]": 3.0, "at 11° from [11−1]": 3.9, "at 23° from the normal to the ac plane": 25}, "electron_density_of_states_mass_mₑ": 6.2, "effective_density_of_conduction_states_at_300_K_per_cm3": 3.9e+20, "conduction_bottom_at": "near k = (0.28, 0.3, 0.51)", "distance_to_the_next_conduction_band_of_its_spin_eV": 1.83, "distance_to_the_conduction_bottom_of_the_other_spin_eV": 0.89, "hole_mass_mₑ": 5.1, "hole_masses_by_direction_mₑ": {"at 19° from [1−10]": 2.9, "at 18° from a": 6.9, "at 15° from the normal to the ab plane": 9.4}, "hole_density_of_states_mass_mₑ": 7.2, "effective_density_of_valence_states_at_300_K_per_cm3": 4.8e+20, "valence_top_at": "Γ", "distance_to_the_next_valence_band_of_its_spin_eV": 0.55, "distance_to_the_valence_top_of_the_other_spin_eV": 0.44}, "structure": {"cell": {"a": 5.018, "b": 5.156, "c": 5.375, "alpha": 63.18, "beta": 89.52, "gamma": 61.64}, "sites": [["Cu", "1a", 0, 0, 0], ["Ni", "1a", 0.2069, 0.5831, 0.6081], ["Ni", "1a", 0.7246, 0.5607, 0.1343], ["Te", "1a", 0.5148, 0.9733, 0.5324], ["O", "1a", 0.1352, 0.08, 0.3154], ["O", "1a", 0.3012, 0.0914, 0.8074], ["O", "1a", 0.4399, 0.4219, 0.3402], ["O", "1a", 0.5932, 0.5196, 0.794], ["O", "1a", 0.7918, 0.803, 0.3159], ["O", "1a", 0.9039, 0.7929, 0.811]], "relaxed_in": "r²SCAN+U (U = 2.4 eV on Ni)", "starting_structure": "a calculated one from the Alexandria database"}, "ground_state": {"method": "r²SCAN+U", "program": "dft", "energy_above_hull_meV_per_atom": 31, "magnetic_order": "ferrimagnetic", "kind_of_order_is_decided_in_this_method": false}, "notes_on_the_results": {"notes": ["HSE06 puts the conduction bottom near k = (0.5, 0.25, 0.5), so the electrons' masses may differ from these.", "The gap of these bands, 0.77 eV, is well under HSE06's, 2.95, but HSE06 can overstate the gaps of such compounds, so either may be the nearer.", "The remaining notes are on the crystal's structure and ground state.", "The magnetic order is undecided, since the lowest states are too close to rank with confidence.", "The gap depends on the order: in r²SCAN+U and on the same k-points, another state, with opposed spins and no net moment, has a gap that is 0.12 eV wider.", "The crystal has moments on Cu, which has no U, and in our tests on such compounds the gap in r²SCAN+U was typically a third of HSE06's."], "on_the_method": {"known_error": "We have no test on magnets or on bands as narrow as its electrons' and holes', whose masses depend strongly on the functional and the U, and whose real carriers often hop as small polarons."}}, "run_times": {"this_property": ["r²SCAN+U single point with band energies, 6 runs (10 atoms, 384 k-points, spin-polarised): from 29 s (bands at 2 k-points) to 71 s (bands at 310 k-points) on 16 vCPUs (AMD EPYC), summing to 4.4 min.", "BoltzTraP2, band interpolation and Boltzmann transport (10 atoms, 3 bands, 551 irreducible k-points): 14 s on 4 vCPUs (AMD EPYC).", "Together these used 72 vCPU-minutes."]}}